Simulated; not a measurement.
{"formula": "Sr5(AsO4)3Cl", "space_group": "P6_3/m", "property": "phonon spectrum", "method": {"name": "harmonic phonons by finite displacements in r²SCAN", "program": "The DFT code for the forces and phonopy 4.13 for the interpolation, with our own scripts for the force constants and sums", "known_error": "In our tests of r²SCAN on insulators without moments, the highest optical frequency at Γ, without any longitudinal shift, was typically 1.3% from the measured one (91 crystals) and the entropy at 298 K 1.2% (62), with nine in ten within about 6 and 4%, but one soft polar mode was 30% too low."}, "notes": ["The force constants are from frozen waves at 4 distinct wavevectors, on a superlattice that is at least 14 Å across.", "The LO–TO splitting is from Born charges and ε∞ found by perturbation theory with r²SCAN.", "The sums over the modes are given whether or not the crystal survives to each temperature, and leave out anharmonicity and thermal expansion.", "An instability between the calculated wavevectors could be missed, as could a weak one to a uniform strain.", "The Debye temperature is that of a Debye spectrum with the same mean frequency, and can lie far from the usual one, which rests on the sound waves.", "The dispersion's lines are in the reciprocal axes of the conventional cell, and run from Γ up to the wave that doubles the primitive cell. A point with * is interpolated, which is least sure for the lowest branches, and can make a real mode imaginary. At ζ = 0 the longitudinal modes have their shift for that direction. Only the lowest and the highest modes are listed, and … stands for the rest.", "The remaining notes are on the crystal's structure and ground state.", "The gap in r²SCAN is typically 20 to 30% too narrow, by our tests."], "structure": {"cell": {"a": 10.23, "c": 7.267}, "sites": [["Sr", "4f", "1/3", "2/3", 0.0023], ["Sr", "6h", 0.2519, 0.0001, 0.25], ["As", "6h", 0.4078, 0.3745, 0.25], ["O", "6h", 0.1554, 0.6658, 0.25], ["O", "6h", 0.5285, 0.1279, 0.25], ["O", "12i", 0.0948, 0.3552, 0.5638], ["Cl", "2b", 0, 0, 0]], "relaxed_in": "r²SCAN", "starting_structure": "a calculated one from the Materials Project"}, "values": {"has_imaginary_modes": false, "highest_frequency_cm-1": 882, "optical_frequencies_at_gamma_cm-1": [52, 52, 52, 68, 68, 71, 71, 76, 80, 80, 83, 84, 84, 88, 91, 91, 95, 95, 101, 109, 109, 112, 114, 115, 121, 121, 126, 127, 131, 131, 136, 136, 141, 147, 147, 149, 149, 157, 157, 161, 161, 163, 166, 166, 167, 167, 169, 169, 170, 177, 177, 186, 189, 193, 193, 194, 197, 197, 198, 204, 208, 223, 223, 233, 233, 233, 233, 234, 235, 331, 334, 334, 343, 343, 347, 352, 352, 367, 368, 368, 378, 383, 383, 383, 383, 385, 388, 388, 399, 411, 421, 421, 428, 428, 445, 447, 453, 453, 458, 806, 806, 806, 806, 811, 811, 815, 818, 818, 820, 820, 824, 824, 829, 829, 830, 833, 837, 841, 841, 846, 846, 848, 882], "frequencies_at_zone_boundary_cm-1": {"M": [37, 40, 44, 46, 53, 58, 64, 68, 69, 71, 78, 80, 81, 82, 84, 86, 91, 93, 94, 96, 97, 99, 101, 105, 107, 107, 113, 124, 124, 126, 127, 128, 131, 133, 134, 137, 142, 144, 147, 148, 150, 156, 158, 162, 166, 167, 167, 168, 169, 172, 175, 176, 181, 182, 189, 189, 192, 195, 199, 202, 207, 210, 210, 215, 222, 227, 227, 233, 234, 234, 238, 239, 331, 332, 334, 344, 346, 348, 350, 357, 368, 370, 371, 374, 380, 381, 383, 383, 388, 391, 394, 399, 405, 421, 427, 433, 440, 446, 451, 453, 458, 463, 803, 804, 806, 809, 815, 817, 817, 818, 819, 821, 824, 825, 826, 827, 831, 832, 836, 837, 839, 841, 842, 866, 870, 880], "L": [56, 56, 59, 59, 64, 64, 66, 66, 80, 80, 84, 84, 86, 86, 88, 88, 91, 91, 100, 100, 108, 108, 114, 114, 115, 115, 126, 126, 131, 131, 134, 134, 137, 137, 139, 139, 144, 144, 150, 150, 152, 152, 155, 155, 160, 160, 161, 161, 168, 168, 175, 175, 178, 178, 180, 180, 182, 182, 195, 195, 206, 206, 209, 209, 214, 214, 232, 232, 236, 236, 240, 240, 340, 340, 343, 343, 350, 350, 357, 357, 360, 360, 365, 365, 383, 383, 388, 388, 392, 392, 404, 404, 406, 406, 426, 426, 445, 445, 455, 455, 456, 456, 804, 804, 806, 806, 808, 808, 819, 819, 822, 822, 829, 829, 831, 831, 834, 834, 835, 835, 847, 847, 850, 850, 870, 870], "A": [56, 56, 56, 56, 74, 74, 74, 74, 81, 81, 84, 84, 84, 84, 94, 94, 94, 94, 94, 94, 107, 107, 110, 110, 110, 110, 126, 126, 128, 128, 132, 132, 134, 134, 134, 134, 151, 151, 151, 151, 154, 154, 158, 158, 158, 158, 161, 161, 166, 166, 166, 166, 178, 178, 184, 184, 184, 184, 193, 193, 210, 210, 212, 212, 212, 212, 235, 235, 236, 236, 236, 236, 341, 341, 341, 341, 351, 351, 358, 358, 358, 358, 367, 367, 381, 381, 381, 381, 402, 402, 402, 402, 403, 403, 443, 443, 443, 443, 445, 445, 456, 456, 805, 805, 807, 807, 807, 807, 817, 817, 817, 817, 832, 832, 832, 832, 832, 832, 845, 845, 845, 845, 849, 849, 868, 868]}, "dispersion_cm-1": {"(ζ, 0, 0)": {"ζ = 0": [0, 0, 0, 52, 52, 52, 68, 71, 71, 71, 76, 81, 81, 83, 84, 84, 88, 91, 91, 95, 95, 101, 109, "…", 841, 841, 846, 848, 876, 882], "ζ = 1/4*": [26, 26, 41, 42, 47, 60, 66, 66, 70, 71, 76, 79, 80, 81, 87, "…", 841, 842, 857, 875, 881], "ζ = 1/2": [37, 40, 44, 46, 53, 58, 64, 68, 69, 71, 78, 80, 81, 82, 85, "…", 841, 842, 866, 870, 880]}, "(ζ, ζ, 0)": {"ζ = 0": [0, 0, 0, 52, 52, 52, 68, 71, 71, 71, 76, 81, 81, 83, 84, 84, 88, 91, 91, 95, 95, 101, 109, "…", 841, 841, 846, 848, 876, 882], "ζ = 1/3*": [43, 47, 47, 55, 55, 57, 58, 58, 64, 74, 75, 78, 81, 81, 88, 88, 94, 96, 96, 96, 97, 97, "…", 836, 836, 840, 840, 842, 868, 875, 875], "ζ = 1/2": [37, 40, 44, 46, 53, 58, 64, 68, 69, 71, 78, 80, 81, 82, 85, "…", 841, 842, 866, 870, 880]}, "(0, 0, ζ)": {"ζ = 0": [0, 0, 0, 52, 52, 53, 68, 68, 71, 71, 76, 81, 81, 83, 84, 84, 88, 91, 91, 95, 95, 101, 109, 109, 112, "…", 841, 841, 846, 846, 848, 872, 882], "ζ = 1/4*": [32, 32, 59, 59, 63, 68, 68, 74, 74, 75, 76, 80, 80, 89, 89, 89, 89, 90, 90, 99, 99, 107, 112, 112, "…", 843, 847, 847, 847, 870, 876], "ζ = 1/2": [56, 56, 56, 56, 74, 74, 74, 74, 81, 81, 84, 84, 84, 84, 94, 94, 94, 94, 94, 94, 107, 107, 110, 110, 110, 110, 125, 125, 128, 128, 132, 132, 134, 134, 134, 134, 151, 151, 151, 151, 154, 154, 158, 158, 158, 158, "…", 832, 832, 832, 832, 833, 833, 845, 845, 845, 845, 849, 849, 868, 868]}}, "density_of_states": {"bin_width_cm-1": 50, "percent_of_modes": [2, 14, 16, 16, 10, 0, 4, 11, 6, 3, 0, 0, 0, 0, 0, 0, 17, 2]}, "mean_frequency_cm-1": 332, "mean_frequency_by_element_cm-1": {"Sr": 131, "As": 331, "O": 431, "Cl": 146}, "debye_temperature_of_the_mean_frequency_K": 637, "widest_gap_cm-1": 340, "branch_groups": [{"branches": 72, "range_cm-1": [0, 244], "kinetic_energy_percent": {"Sr": 41, "O": 36, "As": 15}}, {"branches": 30, "range_cm-1": [331, 463], "kinetic_energy_percent": {"O": 86, "As": 13}}, {"branches": 24, "range_cm-1": [803, 882], "kinetic_energy_percent": {"O": 85, "As": 15}}], "zero_point_energy_meV_per_atom": 61.7, "vibrational_free_energy_meV_per_atom": {"50 K": 61, "100 K": 59, "200 K": 45, "298 K": 24, "600 K": -79, "1000 K": -271}, "vibrational_entropy_J_per_K_mol_atoms": {"50 K": 2.5, "100 K": 8.0, "200 K": 17.5, "298 K": 24.7, "600 K": 39.8, "1000 K": 51.9}, "isochoric_heat_capacity_J_per_K_mol_atoms": {"50 K": 5.1, "100 K": 10.8, "200 K": 16.6, "298 K": 19.5, "600 K": 23.1, "1000 K": 24.2}, "isochoric_specific_heat_at_298_K_J_per_g_K": 0.461, "mean_on_site_force_constant_N_per_m": {"Sr": 107, "As": 815, "O": 245, "Cl": 50}, "rms_displacement_along_one_axis_at_298_K_Å": {"Sr": 0.095, "As": 0.079, "O": 0.123, "Cl": 0.131}, "rms_displacement_along_one_axis_at_0_K_Å": {"Sr": 0.042, "As": 0.037, "O": 0.065, "Cl": 0.062}, "rms_displacement_by_axis_at_298_K_Å": {"Sr": {"c": 0.082, "perpendicular to c": 0.101}, "As": {"c": 0.079, "perpendicular to c": 0.079}, "O": {"c": 0.116, "perpendicular to c": 0.126}, "Cl": {"c": 0.151, "perpendicular to c": 0.12}}}, "ground_state": {"method": "r²SCAN", "program": "dft", "energy_above_hull_meV_per_atom": 0, "magnetic_order": "none"}, "notes_on_the_results": {"notes": ["The optical frequencies at Γ are without the shift of the longitudinal modes, which takes none above the highest.", "The zone's boundary is listed only where a wave doubles the cell. The softest mode there has 53% of its kinetic energy on O, 29% on Sr and 11% on Cl. O moves furthest."]}, "run_times": {"this_property": ["r²SCAN single point, 109 runs: from 20 s (42 atoms, 48 k-points) to 85 s (84 atoms, 24 k-points) on 16 vCPUs, summing to 1.8 h.", "r²SCAN DFPT permittivity and Born charges with their ground state (42 atoms, 36 k-points, further k-points of its own for the field's response): 40 s on 16 vCPUs (AMD EPYC).", "phonopy, phonon spectrum and thermal properties from given force constants (42 atoms): 32 s on 4 vCPUs (Intel Xeon).", "phonopy, phonon density of states from given force constants (42 atoms): 11 s on 4 vCPUs (Intel Xeon).", "phonopy, phonon dispersion from given force constants (42 atoms): 3 s on 4 vCPUs (Intel Xeon).", "Together these used 29 vCPU-hours."]}}